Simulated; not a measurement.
{"formula": "RbErP2Se7", "space_group": "C2", "property": "refractive index and optical absorption", "method": {"name": "r²SCAN+rVV10 by independent particles, moved to HSE06's gap, without excitons, local fields, phonons or spin–orbit coupling", "program": "our DFT code", "known_error": "We have no test with 4f electrons held in the core, and in our tests on 54 other crystals with direct gaps over 1.2 eV, it missed the refractive index measured below the gap by 3% on average."}, "notes": ["Local fields, which are strong in a molecule or a molecular ion, would lower the index most along its bonds, and can halve the birefringence. The 4f electrons of Er are held in the core, so every transition from or to them is missing, and the real crystal can absorb light below these onsets.", "The onsets share the error of HSE06's gap. In our tests on six semiconductors with 4f electrons in the core, HSE06's gap was narrower than the measured one, mostly an edge of absorption, by 0.35 eV on average and by up to 0.6.", "The remaining notes are on the crystal's structure and ground state.", "Er is calculated as trivalent, with its 4f electrons held in the core, so their moment and levels are left out. Its PAW file is pslibrary's, regenerated with an added f projector that was set by agreement with VASP.", "The gap in r²SCAN+rVV10 is typically 20 to 30% too narrow, by our tests."], "caution": "The crystal's structure or ground state is in some doubt; see the notes after the results.", "values": {"refractive_index_at_long_wavelengths": 2.37, "electronic_permittivity": 5.63, "refractive_index_at_589_nm": 2.59, "refractive_index_at_589_nm_by_polarisation": {"along c": 2.51, "along b": 2.55, "perpendicular to the bc plane": 2.71}, "birefringence_at_long_wavelengths": 0.09, "birefringence_at_589_nm": 0.2, "abbe_number": null, "onset_of_direct_absorption_at_1_per_μm_eV": 2.41, "onset_above_band_gap_eV": 0.14, "onset_of_direct_absorption_at_10_per_μm_eV": 2.89, "direct_absorption_at_589_nm_per_μm": 0, "efficiency_of_an_ideal_solar_cell_0.5_μm_thick_by_direct_absorption_percent": 14.1}, "structure": {"cell": {"a": 9.314, "b": 10.472, "c": 6.933, "beta": 102.22}, "sites": [["Rb", "2a", 0, 0, 0], ["Er", "2b", 0, 0.4968, 0.5], ["P", "4c", 0.2001, 0.1443, 0.5954], ["Se", "2b", 0, 0.0106, 0.5], ["Se", "4c", 0.145, 0.3066, 0.7647], ["Se", "4c", 0.1562, 0.5188, 0.198], ["Se", "4c", 0.2119, 0.6822, 0.6661]], "relaxed_in": "r²SCAN+rVV10", "starting_structure": "a calculated one from the Open Quantum Materials Database"}, "ground_state": {"method": "r²SCAN+rVV10", "program": "our DFT code", "energy_above_hull_meV_per_atom": 7, "magnetic_order_without_4f_moments": "none"}, "notes_on_the_results": {"notes": ["Every transition is moved up by 0.57 eV, which makes the least direct gap 2.28 eV, as in HSE06. That is also its band gap.", "The transition across r²SCAN+rVV10's least direct gap, at Γ, is weak: its Kane energy 2|p|²/m is 0.46 eV, as a mean over polarisations. The first transition at that point whose mean Kane energy is 1 eV or more lies 1.09 eV higher.", "Some polarisation reaches 1 per μm at 2.29 eV, and at 2.63 eV all of them do, a spread of 0.35 eV. The first polarisation lies at 22° from a and the last along b, 90° apart.", "Up to 9 eV, the mean ε₂, smoothed by 0.1 eV, has a peak of 7.4 at 7.6 eV.", "The mean index rises by 0.2674 from 656 to 486 nm, for an Abbe number of 6.0, which doesn't count, since the crystal absorbs at or near those wavelengths.", "Sunlight (AM1.5G) offers 9.3 mA/cm² above the band gap of 2.28 eV, of which a film 500 nm thick on a mirror, with no reflection at its front, absorbs 7.7. With only the radiative loss of a perfect absorber with that gap, a film's efficiency would be 14.1%.", "The remaining notes are on the crystal's structure and ground state.", "The crystal's relaxation moved far from the starting structure."]}, "run_times": {"this_property": ["Our DFT code, HSE06 single point with band energies (11 atoms, 36 k-points, bands at 5 k-points): 3.7 min on 16 vCPUs (Intel Xeon).", "Our DFT code, r²SCAN+rVV10 single point with independent-particle optics (11 atoms, 48 k-points, 24-point k-mesh for the optics, 135 bands, k·p interpolation between the k-points): 2.2 min on 4 vCPUs (Intel Xeon).", "Our DFT code, r²SCAN+rVV10 single point with independent-particle optics (11 atoms, 48 k-points, 1 k-point for the optics, 27 empty bands): 93 s on 4 vCPUs (Intel Xeon).", "Together these used 74 vCPU-minutes."]}}